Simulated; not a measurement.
{"formula": "Ni5Pt6Ga", "space_group": "Immm", "property": "relaxed structure and formation energy", "method": {"name": "r²SCAN", "program": "our DFT code", "known_error": "On magnetic metals in our tests, it missed measured formation enthalpies by 0.08 eV per atom and volumes by 2% on average. Its competing phases and elements may have used any of our builds. Put on one zero, their energies agreed within 0.13 meV per atom in nine of ten, but about one magnetic run in fifty ended in another state."}, "notes": ["A learned potential took the relaxation's first steps, and DFT finished it. No distortion of lower symmetry was looked for, except any that an order of spins or orbitals brings, so the crystal may be unstable against one.", "The values with spin–orbit coupling rest on a further run, with no atom moved and the spins started along c. All the others leave it out. In our tests on six compounds, our DFT code and VASP differed by 0.01 eV per atom on average in the coupling's effect on the formation energy.", "The hull is built from a list of measured and predicted phases of these elements, in the same method. Most of those were relaxed by a learned potential and then loosely by DFT, which in a few left the potential's cell as it was.", "In our tests the cohesive energies of 22 transition metals missed by 0.4 eV per atom on average, and a compound carries its elements' errors in proportion.", "The states at the Fermi level are averaged over about 0.1 eV.", "A label such as Ni1 counts that element's sites, in the structure's order.", "The formation energy is relative to ferromagnetic fcc Ni, fcc Pt and α-Ga.", "r²SCAN can give a metal moments that are too large, or that the real one lacks, and can choose the wrong order."], "values": {"formation_energy_eV_per_atom": -0.237, "energy_above_hull_meV_per_atom": 7, "cohesive_energy_eV_per_atom": 5.25, "band_gap_eV": 0.0, "states_at_fermi_level_per_eV_per_atom": 0.88, "unenhanced_sommerfeld_coefficient_mJ_per_K2_per_mol_of_atoms": 2.08, "density_g_per_cm3": 15.91, "volume_Å3_per_atom": 13.34, "magnetic_order": "ferromagnetic", "kind_of_order_is_decided_in_this_method": true, "net_moment_μB_per_formula_unit": 6.19, "formation_energy_with_spin_orbit_eV_per_atom": -0.223, "band_gap_with_spin_orbit_eV": 0.0, "states_at_fermi_level_with_spin_orbit_per_eV_per_atom": 0.89, "dimensions_of_bonding": 3, "is_polar": false, "nearest_neighbours_Å": {"Ni–Pt": 2.6, "Pt–Ga": 2.64}, "neighbours": {"Ni1": "8 Pt (4 at 2.62 and 4 at 2.63 Å) and 4 Ni at 2.74 Å [cuboctahedron]", "Ni2": "8 Pt (2 at 2.60, 4 at 2.63 and 2 at 2.66 Å), 2 Ni at 2.72 Å and 2 Ga at 2.76 Å [cuboctahedron]", "Ni3": "8 Pt (2 at 2.61, 2 at 2.62 and 4 at 2.63 Å) and 4 Ni (2 at 2.72 and 2 at 2.74 Å) [cuboctahedron]", "Pt1": "6 Ni (2 at 2.61, 2 at 2.62 and 2 at 2.66 Å), 2 Ga at 2.65 Å and 4 Pt at 2.75 Å [cuboctahedron]", "Pt2": "7 Ni (1 at 2.60, 1 at 2.62 and 5 at 2.63 Å), 1 Ga at 2.64 Å and 4 Pt (2 at 2.73 and 2 at 2.75 Å) [cuboctahedron]", "Ga": "8 Pt (4 at 2.64 and 4 at 2.65 Å) and 4 Ni at 2.76 Å [cuboctahedron]"}, "shortest_distances_of_other_pairs_Å": {"Ga–Ga": 3.88}, "lowest_mixture_of_other_formulas": [{"formula": "NiPt", "space_group": "P4/mmm", "share_of_atoms": 0.667, "formation_energy_eV_per_atom": -0.132, "structure_is_from": "the Materials Project"}, {"formula": "Pt2NiGa", "space_group": "P4/mmm", "share_of_atoms": 0.333, "formation_energy_eV_per_atom": -0.468, "structure_is_from": "OQMD"}], "energy_above_that_mixture_meV_per_atom": 7}, "structure": {"cell": {"a": 3.879, "b": 7.114, "c": 11.605}, "sites": [["Ni", "2a", 0, 0, 0], ["Ni", "4i", 0, 0, 0.3307], ["Ni", "4j", 0.5, 0, 0.1666], ["Pt", "4h", 0, 0.2529, 0.5], ["Pt", "8l", 0, 0.2494, 0.1675], ["Ga", "2d", 0.5, 0, 0.5]], "relaxed_in": "r²SCAN", "before_relaxation": {"source": "a calculated one from the Alexandria database", "space_group": "Immm", "cell": {"a": 3.892, "b": 7.234, "c": 11.671}, "sites": [["Ni", "2a", 0, 0, 0], ["Ni", "4i", 0, 0, 0.3297], ["Ni", "4j", 0.5, 0, 0.1644], ["Pt", "4h", 0, 0.2497, 0.5], ["Pt", "8l", 0, 0.2505, 0.1677], ["Ga", "2d", 0.5, 0, 0.5]]}}, "repeats": [{"of": "relaxation and ground state", "report": ["It gave no result. It was stopped before it finished."], "run_times": {"this_calculation": ["The learned potential PET-OMat, finite-difference Hessian to precondition DFT's relaxation, 2 runs (12 atoms): 9 to 13 s each on 4 vCPUs."]}}], "notes_on_the_results": {"notes": ["Another structure of this formula, one from Alexandria in space group Cmmm, lies 3 meV per atom below the crystal, which counts as a tie, and has nearly the same volume."]}, "run_times": {"relaxation_and_ground_state": ["The learned potential PET-OMat, first guess at the structure, which DFT may not use (12 atoms): 11 s on 4 vCPUs (Intel Xeon).", "Our DFT code, r²SCAN single point, 2 runs (12 atoms): 12 s (300 k-points, light settings) and 16 s (72 k-points, spin-polarised) on 4 vCPUs (Intel Xeon).", "Our DFT code, r²SCAN single point, 26 runs (spin-polarised): from 11 s (12 atoms, 300 k-points, light settings) to 3.8 min (24 atoms, 180 k-points, light settings) on 16 vCPUs, summing to 26 min.", "Our DFT code, r²SCAN relaxation, 3 runs (spin-polarised): from 49 s (12 atoms, 540 k-points, 4 steps) to 3.8 min (24 atoms, 144 k-points, 8 steps) on 16 vCPUs (Intel Xeon), summing to 5.7 min.", "Our DFT code, r²SCAN single point with band energies (12 atoms, 540 k-points, bands at 233 k-points, spin-polarised): 65 s on 16 vCPUs (Intel Xeon).", "Our DFT code, r²SCAN single point with density of states (12 atoms, 135 k-points, 1,080-point k-mesh for the density of states, spin-polarised): 27 s on 16 vCPUs (Intel Xeon).", "Our DFT code, r²SCAN+SOC single point with density of states (12 atoms, 135 k-points, 1,080-point k-mesh for the density of states): 97 s on 16 vCPUs (Intel Xeon).", "Together these used 9.3 vCPU-hours."]}}